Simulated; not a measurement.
{"formula": "Na2TlInF6", "space_group": "R3", "property": "relaxed structure and formation energy", "method": {"name": "r²SCAN", "program": "our DFT code", "known_error": "On oxides and halides in our tests, it missed measured formation enthalpies by 0.07 eV per atom and volumes by 1% on average. Its competing phases and elements may have used any of our builds. Put on one zero, their energies agreed within 0.13 meV per atom in nine of ten, but about one magnetic run in fifty ended in another state."}, "notes": ["A learned potential took the relaxation's first steps, and DFT finished it. No distortion of lower symmetry was looked for, except any that an order of spins or orbitals brings, so the crystal may be unstable against one.", "The values with spin–orbit coupling rest on a further run, with no atom moved. All the others leave it out. In our tests on six compounds, our DFT code and VASP differed by 0.01 eV per atom on average in the coupling's effect on the formation energy.", "The hull is built from a list of measured and predicted phases of these elements, in the same method. Most of those were relaxed by a learned potential and then loosely by DFT, which in a few left the potential's cell as it was.", "Without spin–orbit coupling, which lowers free atoms of Tl, Pb, Bi and Po, the cohesive energy is too high.", "A label such as Na1 counts that element's sites, in the structure's order.", "The formation energy is relative to bcc Na, hcp Tl, tetragonal In and F₂ molecules.", "Our list of phases has no other structure of this formula, so none was compared.", "Without spin–orbit coupling, the gap in r²SCAN of a halide of Tl or Pb is typically about 10% too narrow.", "With spin–orbit coupling a gap in r²SCAN is usually too narrow, so it needn't be nearer the real one than the gap without."], "values": {"formation_energy_eV_per_atom": -2.706, "energy_above_hull_meV_per_atom": 42, "cohesive_energy_eV_per_atom": 3.9, "band_gap_eV": 4.44, "gap_is_direct": false, "least_direct_gap_eV": 4.69, "density_g_per_cm3": 5.01, "volume_Å3_per_atom": 15.89, "magnetic_order": "none", "formation_energy_with_spin_orbit_eV_per_atom": -2.685, "band_gap_with_spin_orbit_eV": 4.34, "least_direct_gap_with_spin_orbit_eV": 4.58, "dimensions_of_bonding": 3, "is_polar": true, "nearest_neighbours_Å": {"In–F": 2.08, "Na–F": 2.23, "Tl–F": 2.61}, "neighbours": {"Na1": "6 F (3 at 2.23 and 3 at 2.42 Å) [NaF₆ octahedron, angles 73 to 98°]", "Na2": "6 F (3 at 2.29 and 3 at 2.42 Å) [NaF₆ octahedron, angles 69 to 103°]", "Tl": "6 F (3 at 2.61 and 3 at 2.95 Å) [3 more F at 3.50 Å]", "In": "6 F (3 at 2.08 and 3 at 2.10 Å) [InF₆ octahedron, angles 82 to 99°]", "F1": "1 In at 2.08 Å, 2 Na at 2.29 and 2.42 Å and 1 Tl at 2.95 Å", "F2": "1 In at 2.10 Å, 2 Na at 2.23 and 2.42 Å and 1 Tl at 2.61 Å"}, "shortest_distances_of_other_pairs_Å": {"Na–In": 3.21, "Na–Tl": 3.4}, "lowest_mixture_of_other_formulas": [{"formula": "Na3InF6", "space_group": "P2_1/c", "share_of_atoms": 0.5, "formation_energy_eV_per_atom": -2.945, "structure_is_from": "the Materials Project"}, {"formula": "NaTl2InF6", "space_group": "Fm-3m", "share_of_atoms": 0.5, "formation_energy_eV_per_atom": -2.55, "structure_is_from": "the Materials Project"}], "energy_above_that_mixture_meV_per_atom": 42}, "structure": {"cell": {"a": 5.884, "c": 15.896}, "sites": [["Na", "3a", 0, 0, 0], ["Na", "3a", 0, 0, 0.4826], ["Tl", "3a", 0, 0, 0.2141], ["In", "3a", 0, 0, 0.6846], ["F", "9b", 0.0253, 0.3543, 0.4138], ["F", "9b", 0.0357, 0.5966, 0.2643]], "relaxed_in": "r²SCAN", "before_relaxation": {"source": "a calculated one from the Alexandria database", "space_group": "R3", "cell": {"a": 6.006, "c": 16.259}, "sites": [["Na", "3a", 0, 0, 0], ["Na", "3a", 0, 0, 0.4847], ["Tl", "3a", 0, 0, 0.2134], ["In", "3a", 0, 0, 0.688], ["F", "9b", 0.0275, 0.3581, 0.4175], ["F", "9b", 0.0393, 0.6085, 0.269]]}}, "notes_on_the_results": {"notes": ["Through its 6 F, Na1 shares a face with 1 Tl, edges with 3 In, and corners with 6 Na (Na–F–Na 123 to 150°) and 3 Tl. Through its 6 F, Na2 shares a face with 1 In, edges with 3 Tl, and corners with 6 Na (Na–F–Na 123 to 150°) and 3 In. Through its 6 F, Tl shares a face with 1 Na, edges with 3 Na, and corners with 3 Na and 6 In. Through its 6 F, In shares a face with 1 Na, edges with 3 Na, and corners with 3 Na and 6 Tl.", "No moments survive from a start with parallel spins.", "The band gap is indirect, from the zone-boundary point k = (0, 0.5, 1) to the zone-boundary point k = (0, 0, 1.5). The least direct gap lies at the zone-boundary point k = (0, 0, 1.5). Here k is in the reciprocal axes of the conventional cell."]}, "run_times": {"relaxation_and_ground_state": ["The learned potential PET-MAD, first guess at the structure, which DFT may not use (10 atoms): 12 s on 4 vCPUs (Intel Xeon).", "Our DFT code, r²SCAN single point, 3 runs (10 atoms): from 8 s (50 k-points) to 12 s (320 k-points) on 4 vCPUs (Intel Xeon), summing to 30 s.", "Our DFT code, r²SCAN relaxation (10 atoms, 4×4×4 k-mesh, 5 steps): 14 s on 4 vCPUs (Intel Xeon).", "Our DFT code, r²SCAN single point with band energies, 3 runs (10 atoms, 4×4×4 k-mesh): from 9 s (bands at 7 k-points) to 23 s (bands at 81 k-points) on 4 vCPUs (Intel Xeon), summing to 49 s.", "Our DFT code, r²SCAN+SOC single point with band energies, 2 runs (10 atoms, 50 k-points): 10 s (with a search for the band edges over many further k-points) and 11 s (bands at 9 k-points) on 16 vCPUs (Intel Xeon).", "Together these used 13 vCPU-minutes."]}}